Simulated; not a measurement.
{"formula": "WCrB", "space_group": "Pnma", "property": "plasma frequency and Fermi velocity", "method": {"name": "r²SCAN", "program": "The DFT code and BoltzTraP2 26.3.1", "known_error": "In our tests on 28 metals, its plasma frequencies missed the measured ones by 13% in the median and were mostly too high, most of all in the magnets Fe and FeSn, at 1.7 and 2.6 times the measured."}, "notes": ["BoltzTraP2 interpolated the bands from 1785 irreducible k-points. The sums over the Fermi surface are at 300 K, without spin–orbit coupling. The plasma frequency is Drude's, unscreened. All electrons are taken to have one mean free path λ, which isn't calculated. Correlations that make electrons heavier are left out.", "The remaining notes are on the crystal's structure and ground state.", "r²SCAN puts the magnetic metals Cr, Fe and Co too low in energy beside many of their compounds, so one that has been made can seem unstable, most of all where that element is among its competing phases."], "values": {"plasma_frequency_eV": 4.44, "rms_fermi_velocity_1e5_m_per_s": 3.72, "resistivity_times_mean_free_path_1e-16_ohm_m2": 9.89, "lowest_plasma_frequency_eV": 3.99, "highest_plasma_frequency_eV": 5.1, "resistivity_times_mean_free_path_along_best_axis_1e-16_ohm_m2": 7.89, "resistivity_times_mean_free_path_along_worst_axis_1e-16_ohm_m2": 11.3}, "structure": {"cell": {"a": 5.895, "b": 3.054, "c": 7.112}, "sites": [["W", "4c", 0.0313, 0.25, 0.1712], ["Cr", "4c", 0.1393, 0.25, 0.5565], ["B", "4c", 0.2637, 0.25, 0.8582]], "relaxed_in": "r²SCAN", "starting_structure": "a calculated one from the Alexandria database"}, "ground_state": {"method": "r²SCAN", "program": "dft", "energy_above_hull_meV_per_atom": 17, "magnetic_order": "none"}, "notes_on_the_results": {"notes": ["The plasma frequency is 5.10 eV along a, 4.14 along c and 3.99 along b, with a root mean square of 4.44. On their own k-mesh, these sums have 0.58 states per eV and atom at the Fermi level.", "The resistivity times λ is 7.89 × 10⁻¹⁶ Ω m² along a, 11.3 along b and 11.3 along c, with a harmonic mean of 9.89."]}, "run_times": {"this_property": ["r²SCAN single point with band energies, 8 runs (12 atoms, 360 k-points): from 9 s (bands at 288 k-points) to 22 s (bands at 893 k-points) on 16 vCPUs (AMD EPYC), summing to 2.0 min.", "BoltzTraP2, band interpolation and Boltzmann transport, 4 runs (12 atoms): from 4 s (7 bands, 117 irreducible k-points) to 25 s (8 bands, 1,785 irreducible k-points) on 4 vCPUs (AMD EPYC), summing to 41 s.", "Together these used 34 vCPU-minutes."]}}